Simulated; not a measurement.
{"material": "amorphous Zr₅₇Si₃₀W₁₃", "family": "amorphous metals", "design": {"base": "Zr", "second": "Si", "second_percent": 30, "third": "W", "third_percent": 13, "fourth": null, "fourth_percent": 0}, "nominal_atomic_percent": {"Si": 30.0, "W": 13.0, "Zr": 57.0}, "method": "One cell of this glass, which learned potentials quenched from the melt and DFT then relaxed. One cell's values scatter about the glass's. So fast a quench leaves more disorder than a real glass has, and the composition may really crystallise or unmix. VASP then calculated the cells in r²SCAN at one k-point, without spin. A cell counts as relaxed if no force is over 0.15 eV/Å. For the moduli, our DFT code relaxed the atoms of this cell further, to a tolerance of 0.01 eV/Å, in r²SCAN at one k-point, at VASP's volume and with spin treated as in VASP. Atoms moved by up to 0.67 Å, so the moduli are of a slightly different structure from the other values'. Our DFT code then relaxed the atoms again under each of six strains, at ±1%. A cell gives no moduli if an atom then moves by over 0.15 Å. One k-point is coarse for a metal, so a finer mesh could move the moduli either way. The moduli are Voigt's averages, an upper bound. Neighbours are counted within the mean of their solid-angle shells, and their means are over the atoms. The mean bond length averages each kind of bond's median. The formation energy is from the elements' crystals and molecules, whose runs had their own cutoff and k-meshes, with no correction.", "check_against_measurements": {"summary": "Against measurements on amorphous metals, this method's mean error, and its root-mean-square error in a change, were: density 3% high and 9% (31 cases); Young's modulus 9% low and 17% (58 cases, and 2 with no value). Over amorphous materials of all sorts, they were 1% high and 2% for 50 bond lengths, and 1% high and 13% for 53 coordination numbers. No formation energy or thermal conductivity was compared. Magnetisations were compared almost only for alloys rich in Fe, Co and Ni. The spins start parallel, so a dilute alloy can keep a moment here and really be no ferromagnet, as Co₄₅Y₅₅ did, with 0.12 T. Moduli for which DFT relaxed the atoms under strain, as here, weren't compared with measurements. In those that were, a learned potential proposed how the atoms shift, which relaxes them less fully, and so gives stiffer values. So this record's method is probably further below measured moduli, on average, than that comparison shows.", "properties": {"density": {"bar": "missed, with an error in a change of 9%, against a bar of 5.5% and 80% for predicting no change", "least_change_taken_as_resolved": "10%"}, "Young's modulus": {"bar": "unchecked", "least_change_taken_as_resolved": "22%"}}}, "atoms_in_the_cell": {"Si": 30, "W": 13, "Zr": 57}, "density_g_per_cm3": 7.247, "youngs_modulus_gpa": 116.157, "mean_coordination": 12.02, "mean_bond_length_angstrom": 3.023, "formation_energy_ev_per_atom": -0.385, "bulk_modulus_gpa": 126.757, "shear_modulus_gpa": 43.108, "failures": [], "structure_from_the_learned_potential": {"cubic_cell_side_angstrom": 12.45, "positions_angstrom": {"Si": [[7.78, 0.759, 11.623], [12.338, 6.39, 7.961], [9.666, 12.147, 4.345], [1.358, 4.738, 11.27], [11.239, 6.696, 1.157], [11.286, 12.393, 0.111], [4.928, 4.373, 9.08], [6.456, 7.884, 4.004], [1.871, 10.591, 3.6], [9.858, 8.455, 10.593], [3.443, 1.606, 2.646], [9.897, 3.411, 4.228], [5.262, 8.475, 11.812], [3.632, 0.452, 11.404], [11.348, 11.882, 8.361], [1.275, 2.495, 2.2], [0.82, 9.921, 0.883], [4.293, 11.546, 0.906], [0.706, 3.503, 6.429], [10.0, 4.192, 10.705], [3.572, 7.093, 6.753], [5.484, 4.147, 0.057], [9.574, 1.676, 0.522], [6.387, 10.824, 8.486], [1.186, 8.332, 9.593], [6.824, 3.87, 1.963], [2.85, 6.707, 2.462], [8.417, 5.075, 6.67], [6.299, 4.069, 6.281], [3.713, 1.057, 6.024]], "W": [[5.505, 2.171, 7.675], [1.355, 8.314, 6.934], [7.805, 10.122, 4.431], [5.97, 12.351, 6.318], [10.911, 4.754, 6.269], [7.925, 3.329, 12.039], [12.369, 3.601, 4.049], [8.293, 2.027, 2.801], [10.267, 9.449, 4.325], [11.517, 7.604, 5.936], [7.128, 0.076, 3.957], [2.441, 3.19, 4.524], [7.769, 8.906, 12.246]], "Zr": [[0.878, 0.588, 10.478], [0.487, 8.262, 3.135], [8.722, 11.624, 1.566], [4.759, 5.765, 4.684], [12.092, 2.758, 12.171], [8.807, 11.244, 6.848], [11.007, 9.021, 8.207], [11.743, 6.458, 10.786], [1.424, 10.711, 8.531], [8.874, 6.372, 12.01], [9.658, 6.263, 8.687], [1.384, 0.691, 4.354], [10.619, 9.218, 0.609], [7.487, 0.748, 8.824], [11.176, 1.475, 2.648], [7.706, 5.118, 4.1], [5.485, 2.41, 4.347], [8.622, 7.761, 5.935], [1.685, 0.004, 1.107], [4.021, 4.231, 2.332], [8.707, 7.952, 2.423], [0.835, 5.056, 1.692], [12.153, 3.824, 8.94], [3.323, 9.191, 1.522], [1.465, 5.91, 5.177], [9.171, 11.045, 10.492], [2.706, 2.83, 9.638], [7.501, 8.569, 9.31], [10.202, 1.477, 9.997], [7.812, 3.788, 8.945], [2.456, 6.015, 9.04], [3.478, 3.984, 6.883], [6.082, 6.401, 7.577], [4.119, 12.325, 8.737], [11.087, 1.583, 6.198], [6.022, 11.131, 11.267], [4.188, 8.76, 9.033], [5.601, 2.226, 10.636], [6.233, 6.088, 10.697], [10.801, 6.095, 3.795], [8.198, 2.111, 5.968], [12.216, 10.783, 5.814], [2.999, 10.818, 6.225], [3.554, 8.523, 4.384], [2.793, 10.269, 11.286], [6.22, 9.891, 1.928], [4.39, 11.71, 3.66], [1.289, 7.583, 12.32], [1.301, 1.093, 7.437], [3.658, 6.099, 12.071], [5.966, 6.695, 1.513], [5.779, 1.323, 1.199], [12.125, 10.279, 10.856], [5.8, 9.347, 6.335], [11.737, 11.131, 2.75], [2.925, 2.848, 0.069], [9.791, 4.234, 1.565]]}}, "structure_relaxed_by_dft": {"cubic_cell_side_angstrom": 12.455, "positions_angstrom": {"Si": [[7.747, 0.811, 11.598], [12.343, 6.381, 7.941], [9.68, 12.141, 4.36], [1.367, 4.741, 11.272], [11.263, 6.674, 1.133], [11.253, 12.443, 0.122], [4.921, 4.409, 9.119], [6.522, 7.803, 4.003], [1.886, 10.539, 3.541], [9.866, 8.473, 10.604], [3.427, 1.554, 2.633], [9.93, 3.389, 4.308], [5.358, 8.438, 11.734], [3.586, 0.486, 11.384], [11.239, 11.858, 8.397], [1.248, 2.469, 2.22], [0.842, 9.882, 0.901], [4.3, 11.562, 0.886], [0.694, 3.587, 6.476], [10.004, 4.202, 10.735], [3.583, 7.207, 6.673], [5.441, 4.111, 0.101], [9.56, 1.754, 0.543], [6.339, 10.82, 8.476], [1.216, 8.38, 9.611], [6.716, 3.861, 2.083], [2.881, 6.704, 2.391], [8.447, 5.114, 6.718], [6.329, 4.09, 6.255], [3.673, 1.013, 6.049]], "W": [[5.526, 2.188, 7.652], [1.333, 8.33, 6.983], [7.801, 10.124, 4.418], [5.974, 12.358, 6.306], [10.922, 4.891, 6.278], [7.879, 3.419, 12.104], [12.409, 3.599, 4.072], [8.282, 2.053, 2.83], [10.293, 9.447, 4.197], [11.512, 7.663, 5.919], [7.127, 0.077, 3.926], [2.475, 3.103, 4.555], [7.829, 8.893, 12.232]], "Zr": [[0.801, 0.607, 10.439], [0.457, 8.258, 3.189], [8.735, 11.651, 1.579], [4.727, 5.69, 4.678], [12.115, 2.764, 12.214], [8.786, 11.185, 6.83], [11.044, 9.021, 8.272], [11.742, 6.484, 10.79], [1.388, 10.777, 8.506], [8.907, 6.37, 12.032], [9.656, 6.272, 8.75], [1.362, 0.627, 4.348], [10.625, 9.24, 0.646], [7.485, 0.726, 8.809], [11.154, 1.462, 2.688], [7.786, 5.122, 4.151], [5.444, 2.399, 4.378], [8.649, 7.808, 5.921], [1.656, 12.439, 1.085], [3.94, 4.173, 2.312], [8.745, 7.905, 2.425], [0.861, 5.043, 1.707], [12.182, 3.839, 8.994], [3.39, 9.166, 1.373], [1.49, 5.919, 5.191], [9.153, 11.066, 10.53], [2.701, 2.835, 9.652], [7.486, 8.567, 9.301], [10.184, 1.496, 10.111], [7.826, 3.79, 8.985], [2.434, 6.015, 8.998], [3.516, 3.989, 6.893], [6.073, 6.402, 7.554], [4.108, 12.364, 8.723], [11.057, 1.573, 6.265], [6.014, 11.185, 11.269], [4.171, 8.751, 9.025], [5.566, 2.223, 10.636], [6.347, 5.995, 10.711], [10.841, 6.071, 3.76], [8.19, 2.049, 5.962], [12.131, 10.849, 5.83], [2.99, 10.669, 6.243], [3.78, 8.53, 4.171], [2.753, 10.327, 11.232], [6.242, 9.875, 1.95], [4.368, 11.676, 3.671], [1.309, 7.567, 12.281], [1.293, 1.169, 7.419], [3.707, 6.098, 11.957], [5.994, 6.647, 1.501], [5.811, 1.289, 1.229], [12.119, 10.318, 10.903], [5.796, 9.331, 6.309], [11.771, 11.168, 2.732], [2.888, 2.831, 0.097], [9.765, 4.261, 1.609]]}}, "run_times": ["tight r²SCAN relaxation in our DFT code, 6 runs (100 atoms): 30 to 115 s each on 16 vCPUs (AMD EPYC, Intel Xeon).", "r²SCAN relaxations in our DFT code at a strain of each sign, 25 runs (100 atoms): 46 to 215 s each on 16 vCPUs (AMD EPYC, Intel Xeon)."]}